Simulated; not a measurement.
{"formula": "Sr2ZnCoO2S2", "space_group": "P3m1", "property": "effective masses", "method": {"name": "r²SCAN without spin–orbit coupling or phonons, as the bare bands' conductivity masses, averaged over each edge's carriers at 300 K", "program": "The DFT code and BoltzTraP2 26.3.1"}, "notes": ["A carrier's mass is the harmonic mean over directions.", "The distance to the next band is the least at one k-point, among the states within 0.1 eV of the edge.", "The masses are averaged over magnetic domains.", "The moments are held in their order, which a real crystal may have lost at 300 K. Another order, even of nearly the same energy, can halve or double a heavy mass.", "Values are capped at 50 mₑ. A heavier mass is only rough, and the interpolation's noise can make it far too light.", "The magnetic cell is 4 times as large as the crystal's primitive cell. That folds the bands, so the next band can be the same one, brought from another wavevector.", "The remaining notes are on the crystal's structure and ground state.", "r²SCAN can choose the wrong magnetic order, or give one to a crystal that really has none.", "r²SCAN puts the magnetic metals Cr, Fe and Co too low in energy beside many of their compounds, so this crystal's energy above the hull may be too high."], "caution": "Some of these results are doubtful; see the notes after them.", "values": {"electron_mass_mₑ": 6.6, "electron_masses_by_direction_mₑ": {"in the ab plane": 4.4, "along c": "over 50"}, "electron_density_of_states_mass_mₑ": 6.7, "effective_density_of_conduction_states_at_300_K_per_cm3": 4.4e+20, "distance_to_the_next_conduction_band_of_its_spin_eV": 0.22, "hole_mass_mₑ": 6.1, "hole_masses_by_direction_mₑ": {"in the ab plane": 4.1, "along c": "over 50"}, "hole_density_of_states_mass_mₑ": 6.3, "effective_density_of_valence_states_at_300_K_per_cm3": 4e+20, "distance_to_the_next_valence_band_of_its_spin_eV": 0.0}, "structure": {"cell": {"a": 3.908, "c": 11.4}, "sites": [["Sr", "1a", 0, 0, 0], ["Sr", "1b", "1/3", "2/3", 0.4911], ["Zn", "1c", "2/3", "1/3", 0.7273], ["Co", "1c", "2/3", "1/3", 0.2311], ["O", "1c", "2/3", "1/3", 0.0687], ["O", "1c", "2/3", "1/3", 0.5624], ["S", "1a", 0, 0, 0.2946], ["S", "1b", "1/3", "2/3", 0.8029]], "relaxed_in": "r²SCAN", "starting_structure": "a calculated one from the Open Quantum Materials Database"}, "ground_state": {"method": "r²SCAN", "program": "dft", "energy_above_hull_meV_per_atom": 5, "magnetic_order": "antiferromagnetic"}, "notes_on_the_results": {"notes": ["Electrons: 4.39 mₑ in the ab plane and 690 along c, with a harmonic mean of 6.56. Their density-of-states mass, with all bands and valleys, is 6.72 mₑ. At the edge's own wavevector, the next band of its spin lies 0.25 eV higher. Among the states within 0.1 eV of the edge, that vertical distance falls to about 0.22 eV.", "Holes: 4.09 mₑ in the ab plane and 580 along c, with a harmonic mean of 6.11. Their density-of-states mass, with all bands and valleys, is 6.34 mₑ. At the edge's own wavevector, the next band of its spin lies 0.22 eV lower. Among the states within 0.1 eV of the edge, that vertical distance falls to zero.", "HSE06 puts a band edge in another valley, so the masses may differ from these.", "The gap of these bands, 1.46 eV, is well under HSE06's, 3.51, but HSE06 can overstate the gaps of such compounds, so either may be the nearer.", "The remaining notes are on the crystal's structure and ground state.", "A non-collinear magnetic order, of which none was calculated, is likely to be lower.", "Without a U, the gap in r²SCAN of a compound with moments on an open d shell can be several times too narrow."], "on_the_method": {"known_error": "We have no test on magnets or on bands as narrow as its electrons' and holes', whose masses depend strongly on the functional, and whose real carriers often hop as small polarons."}}, "run_times": {"this_property": ["r²SCAN single point with band energies, 6 runs (32 atoms, 144 k-points, spin-polarised): from 1.7 min (bands at 2 k-points) to 9.1 min (bands at 320 k-points) on 16 vCPUs (AMD EPYC), summing to 30 min.", "BoltzTraP2, band interpolation and Boltzmann transport (32 atoms, 16 bands, 309 irreducible k-points): 5 s on 4 vCPUs (AMD EPYC).", "Together these used 8.0 vCPU-hours."]}}